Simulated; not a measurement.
{"formula": "K2PaI2Br4", "space_group": "C2/m", "property": "relaxed structure and formation energy", "method": {"name": "r²SCAN+rVV10", "program": "dft", "known_error": "On compounds of Pa to Cm in our tests, with or without rVV10, it missed over 50 measured formation enthalpies by 0.07 to 0.08 eV per atom and 147 volumes by 2.2% on average. Its competing phases and elements may have used any of our builds. Put on one zero, their energies agreed within 0.13 meV per atom in nine of ten, but about one magnetic run in fifty ended in another state."}, "notes": ["The values with spin–orbit coupling rest on a further run, with no atom moved and the spins started along c. All the others leave it out. With Pa to Cm we haven't tested the coupling's effect on the formation energy against measurement, and it can differ much between functionals and between programs.", "The hull is built from a list of measured and predicted phases of these elements, in the same method. Most of those were relaxed by a learned potential and then loosely by DFT, which in a few left the potential's cell as it was.", "In our tests the cohesive energies of Th to Cm missed by up to 1 eV per atom.", "Our list of phases has no other structure of this formula, so none was compared.", "Few compounds of Pa have been made, so a missing competing phase is likelier than usual.", "A partly filled 5f shell has several states in r²SCAN, and a calculation can end in one that is up to 0.1 eV per atom above the lowest, with another gap and another ranking of the magnetic orders.", "The moments on protactinium are the spins alone, without the orbital moment, which opposes the spin and is usually as large or larger. The real moments on protactinium, and their order, may be quite different, or they may vanish.", "Protactinium has no stable isotope, so this crystal is radioactive.", "With spin–orbit coupling a gap in r²SCAN+rVV10 is usually too narrow, so it needn't be nearer the real one than the gap without.", "r²SCAN+rVV10 can choose the wrong magnetic order, or give one to a crystal that really has none."], "caution": "Some of these results are doubtful; see the notes after them.", "structure": {"cell": {"a": 13.881, "b": 7.673, "c": 7.833, "beta": 124.64}, "sites": [["K", "4i", 0.245, 0, 0.7919], ["Pa", "2a", 0, 0, 0], ["I", "4i", 0.2572, 0, 0.3574], ["Br", "8j", 0.0503, 0.253, 0.8047]], "relaxed_in": "r²SCAN+rVV10", "before_relaxation": {"source": "a calculated one from the Alexandria database", "space_group": "C2/m", "cell": {"a": 14.17, "b": 7.933, "c": 8.17, "beta": 122.57}, "sites": [["K", "4i", 0.2502, 0, 0.7955], ["Pa", "2a", 0, 0, 0], ["I", "4i", 0.2416, 0, 0.3492], ["Br", "8j", 0.0597, 0.2475, 0.8261]]}}, "values": {"formation_energy_eV_per_atom": -1.707, "energy_above_hull_meV_per_atom": 18, "cohesive_energy_eV_per_atom": 3.66, "band_gap_eV": 1.17, "gap_is_direct": true, "least_direct_gap_eV": 1.17, "density_g_per_cm3": 4.27, "volume_Å3_per_atom": 38.14, "magnetic_order": "ferromagnetic", "kind_of_order_is_decided_in_this_method": false, "net_moment_μB_per_formula_unit": 1.0, "formation_energy_with_spin_orbit_eV_per_atom": -1.701, "band_gap_with_spin_orbit_eV": 1.0, "dimensions_of_bonding": 3, "is_polar": false, "nearest_neighbours_Å": {"Pa–Br": 2.79, "Pa–I": 3.04, "K–Br": 3.38}, "neighbours": {"K": "4 Br at 3.38 Å and 3 I (1 at 3.50 and 2 at 4.01 Å) [1 more I at 4.34 Å]", "Pa": "4 Br at 2.79 Å and 2 I at 3.04 Å [PaBr₄I₂ octahedron]", "I": "1 Pa at 3.04 Å and 3 K (1 at 3.50 and 2 at 4.01 Å)", "Br": "1 Pa at 2.79 Å and 2 K at 3.38 Å"}, "lowest_mixture_of_other_formulas": [{"formula": "K2PaBr6", "space_group": "P2_1/c", "share_of_atoms": 0.667, "formation_energy_eV_per_atom": -1.873, "structure_is_from": "Alexandria"}, {"formula": "K2PaI6", "space_group": "P2_1/c", "share_of_atoms": 0.333, "formation_energy_eV_per_atom": -1.429, "structure_is_from": "Alexandria"}], "energy_above_that_mixture_meV_per_atom": 18}, "notes_on_the_results": {"notes": ["DFT reaches this structure both by itself and after a learned potential has taken the relaxation's first steps. No distortion of lower symmetry was looked for, except any that an order of spins or orbitals brings, so the crystal may be unstable against one.", "Another state ties with parallel spins, which are shown by convention.", "The formation energy is relative to bcc K, tetragonal Pa, solid I₂ and solid Br₂.", "The magnetic order is undecided, since the lowest states are too close to rank with confidence. The spins lie 7.7 Å or more apart and hardly couple, so they would be paramagnetic at all but the lowest temperatures.", "The gap depends on the order: in r²SCAN+rVV10 and on the same k-points, another state, with opposed spins and no net moment, has a gap that is 0.06 eV wider.", "The band gap is direct, at the zone-boundary point k = (0, 0, 0.5). Both edges of the gap belong to the majority spin. The valence bands are as high at the zone-boundary point k = (1, 0, 0), to within 0.01 eV. r²SCAN puts the filled 5f levels of protactinium too high and the empty ones too low, so the real gap may be much wider than r²SCAN's, as it was by 1.5 to 2 eV in our tests of three dioxides. Here k is in the reciprocal axes of the conventional cell."]}, "run_times": {"relaxation_and_ground_state": ["The learned potential PET-MAD, first guess at the structure, which DFT may not use (9 atoms): 17 s on 4 vCPUs (Intel Xeon).", "r²SCAN+rVV10 single point, 8 runs: from 6 s (9 atoms, 16 k-points, light settings) to 18 s (18 atoms, 8 k-points, spin-polarised, light settings) on 4 vCPUs (Intel Xeon), summing to 1.8 min.", "r²SCAN+rVV10 single point, 4 runs (18 atoms, spin-polarised, light settings): from 8 s (8 k-points) to 19 s (15 k-points) on 16 vCPUs, summing to 45 s.", "r²SCAN+rVV10 relaxation, 6 runs (spin-polarised): from 6 s (9 atoms, 16 k-points, 2 steps) to 25 s (18 atoms, 60 k-points, 2 steps) on 16 vCPUs (Intel Xeon), summing to 79 s.", "r²SCAN+rVV10 single point with band energies, 3 runs (9 atoms, 120 k-points, spin-polarised): from 17 s (bands at 33 k-points) to 21 s (bands at 82 k-points) on 16 vCPUs (Intel Xeon), summing to 56 s.", "r²SCAN+rVV10 single point with band energies (9 atoms, 16 k-points, bands at 16 k-points, spin-polarised): 20 s on 4 vCPUs (Intel Xeon).", "r²SCAN+rVV10+SOC single point with band energies, 2 runs (9 atoms, 16 k-points): 18 s (bands at 16 k-points) and 24 s (with a search for the band edges over many further k-points) on 16 vCPUs (Intel Xeon).", "Together these used 69 vCPU-minutes."]}}